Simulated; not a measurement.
{"formula": "ScNbO4", "space_group": "P2/c", "property": "point defect", "of": {"defect": "Sc on Nb's site"}, "method": {"name": "HSE06 supercell at one k-point, with the atoms relaxed from where r²SCAN left them after a search in PBEsol, and corrected for its size, with r²SCAN's changes of energy in a larger supercell of 240 atoms", "program": "VASP 6.6.1, with our DFT code for the band gap and the permittivities, and pydefect 0.10.1 for the correction", "known_error": "This sort of defect wasn't checked systematically, but donors' levels deeper than 0.1 eV were 0.3 eV from measured ones on average, and anion vacancies' 0.5 eV; it binds localised holes less deeply than our study in r²SCAN, by up to 2 eV in the widest gaps; those tests had no larger supercell and no relaxation in the hybrid."}, "notes": ["Charges from +4 to −2 were calculated, in a supercell of 96 atoms whose images lie 11.2 Å apart. There, at one mean-value k-point, away from Γ, VASP relaxed 53 defect structures with PBEsol, and then, with r²SCAN, the best at each charge that the defect held. A relaxation stops, often at its first step in the second functional, once it is predicted to gain under 4 meV more in the first or 8 meV in the second, and that gain is counted. One that runs out of steps may have up to 50 meV left. The size correction (after Kumagai and Oba) uses a static permittivity of 19 to 32 by axis.", "Where Sc has a partly filled d or f shell, its levels are less sure, since its starting structures and spins come from semilocal functionals, and a hybrid too can misplace such a shell.", "This Sc has no valence electron left to give once the defect's charge is −2, so at 0 and +2 the further holes are on the host's atoms. Only the nearest neighbours are listed, so longer bonds may be left out.", "The remaining notes are on the crystal's structure and ground state.", "In a wide-gap oxide of Ti, V, Nb, Ta, Mo or W, the gap in r²SCAN is typically 0 to 15% below the measured edge of absorption, by our tests."], "caution": "Some of these results are doubtful; see the notes after them.", "values": {"host_band_gap_eV": 5.21, "stable_charges": [3, 2, 0, -2], "further_charges_may_be_stable": true, "transition_levels": [{"charges": "+3/+2", "above_valence_band_eV": 0.59, "below_conduction_band_eV": 4.62}, {"charges": "+2/0", "above_valence_band_eV": 1.13, "below_conduction_band_eV": 4.07}, {"charges": "0/-2", "above_valence_band_eV": 1.35, "below_conduction_band_eV": 3.86}]}, "structure": {"cell": {"a": 4.821, "b": 5.689, "c": 5.093, "beta": 91.08}, "sites": [["Sc", "2e", 0, 0.1824, 0.25], ["Nb", "2f", 0.5, 0.6838, 0.25], ["O", "4g", 0.236, 0.1144, 0.5928], ["O", "4g", 0.2815, 0.3937, 0.0621]], "relaxed_in": "r²SCAN", "starting_structure": "a calculated one from the Materials Project"}, "ground_state": {"method": "r²SCAN", "program": "our DFT code", "energy_above_hull_meV_per_atom": 0, "magnetic_order": "none"}, "notes_on_the_results": {"notes": ["VASP then relaxed the perfect cell and eight of the defect's structures in HSE06, on the same lattice. The perfect cell's atoms moved by up to 0.02 Å, which gained 0.12 eV, and the defect's structures were given the same moves beforehand. The valence-band top is the perfect cell's highest level, moved by r²SCAN's step from its k-point to the true top. The gap of 5.21 eV is HSE06's by our DFT code on r²SCAN's structure, plus the 0.08 eV by which relaxing widened it at the cell's k-point.", "With r²SCAN, VASP also relaxed the states that are stable or nearly so in a larger supercell, of 240 atoms whose images lie 15.4 Å apart, and corrected them likewise. That changed their energies by +0.07 eV at +3, +0.03 eV at +2, −0.05 eV at 0, +0.01 eV at −1 and +0.02 eV at −2. HSE06 wasn't run in that cell, and its energies at those charges are given the same changes.", "As the Fermi level rises through the gap, the defect's charge goes from +3 to +2, then 0, then −2. (+3/+2) lies 0.59 eV above the valence-band top and 4.62 eV below the conduction-band bottom. (+2/0) lies 1.13 eV above the valence-band top and 4.07 eV below the conduction-band bottom. It takes more than one electron at once (negative U), and there the charge +1 lies 0.29 eV higher. (0/−2) lies 1.35 eV above the valence-band top and 3.86 eV below the conduction-band bottom. It takes more than one electron at once, but there the charge −1 lies 0.03 eV higher, so near that a negative U isn't shown.", "Counting from the valence-band top, the study from r²SCAN's energies, in HSE06's gap of 5.13 eV on r²SCAN's structure, has (+3/+2) at 0.68 eV; (+2/−1) unsettled at 1.04 eV; (−1/−2) at 1.41 eV. That study's energy at a charge of −1 isn't plain r²SCAN's, whose self-interaction tends to spread a carrier. The trapped hole's energy is taken from its orbital, as calculated in the same structure without that carrier.", "At a charge of −2, it has 6 O at 2.01 to 2.21 Å, where Nb had 6 O at 1.87 to 2.16 Å. At a charge of 0, it has 6 O at 1.93 to 2.32 Å, where Nb had 6 O at 1.87 to 2.16 Å, and lies 0.3 Å off the site, and one O atom has moved 1.1 Å off its site, and two O have formed a bond of 1.47 Å. At a charge of +2, it has 6 O at 1.96 to 2.24 Å, where Nb had 6 O at 1.87 to 2.16 Å, and lies 0.4 Å off the site, and one O atom has moved 1.7 Å off its site, and two O have formed a bond of 1.42 Å. At a charge of +3, with one unpaired electron and 75% of the atoms' spin on one O, it has 6 O at 1.96 to 2.24 Å, where Nb had 6 O at 1.87 to 2.16 Å, and lies 0.4 Å off the site, and one O atom has moved 1.7 Å off its site, and two O have formed a bond of 1.42 Å.", "At a charge of +4 the run of a structure that isn't among the stable ones in r²SCAN didn't finish soundly, and is left out.", "The defect's own relaxation in HSE06 gained 0.10 eV at +3, 0.08 eV at +2, 0.06 eV at +1, 0.02 eV at 0, 0.02 eV at −1 and 0.01 eV at −2. With self-interaction taken out, the study in r²SCAN traps a hole 1.41 eV from the valence-band top, at a charge of −1. Methods can differ by half an eV or more on such a carrier, even on one structure.", "The following capture's numbers are only for information, and aren't settled, since one of its two states isn't counted as stable. At a charge of +2 the defect can capture an electron from the conduction-band bottom, which frees 3.79 eV. Its luminescence isn't settled, since with the atoms held the charge of +1 didn't stay on the defect, so these numbers are only for information. The atoms then rearrange, by 13.2 amu^½ Å in mass-weighted distance, and give 3.27 eV to phonons, so the emission peaks at 0.52 eV. Of that relaxation, 0.24 eV is the correction for the cell's size, mostly for the ions' polarisation beyond it. The motion and its forces are only those within the cell. An atom moves by 1.5 Å or more, so that distance is too long if a like site lies nearer. By the forces that set off that motion, the phonons' mean energy is 37 meV, and so the Huang–Rhys factor is 88. That makes the band 0.82 eV wide at half its height in the cold, and 1.05 eV at 300 K. The two states' parabolas cross 0.02 eV up, which is the classical barrier to capture without light. Any error in HSE06's gap passes into these energies. This capture is at the level (+2/+1), 1.42 eV above the valence-band top and 3.79 eV below the conduction-band bottom. That isn't among the levels above, since the state at a charge of +1 misses being stable by 0.29 eV where it comes nearest. In that state, with one unpaired electron and 76% of the atoms' spin on two O, it has 5 O at 1.93 to 2.22 Å, where Nb had 6 O at 1.87 to 2.16 Å (of which 1 O is now 2.40 Å away), and lies 0.3 Å off the site, and one O atom has moved 1.5 Å off its site, and two O have formed a bond of 1.39 Å.", "In the study in r²SCAN, the last hole at a charge of +3 is bound hardly more deeply, if at all, than one that traps itself in the perfect crystal, which gains 0.57 eV with its self-interaction avoided. So it may belong or pass to the host, and that charge may not be stable. In such a compound of Nb, HSE06's gap may be too wide as well as too narrow, and the levels' depths err with it."]}, "run_times": {"this_property": ["Our DFT code, r²SCAN single point (12 atoms, 72 k-points): 7 s on 4 vCPUs (AMD EPYC).", "Our DFT code, HSE06 single point with band energies (12 atoms, 40 k-points, bands at 12 k-points): 70 s on 16 vCPUs (AMD EPYC).", "Our DFT code, r²SCAN single point with band energies (12 atoms, 144 k-points, bands at 4 k-points): 11 s on 4 vCPUs (AMD EPYC).", "Our DFT code, r²SCAN DFPT Γ-point phonons, permittivity and Born charges with their ground state (12 atoms, 72 k-points, further k-points of its own for the field's response): 17 s on 16 vCPUs (AMD EPYC).", "pydefect, finite-size charge corrections, 68 runs: 2 to 4 s each on 4 vCPUs, summing to 2.6 min.", "Its runs, timed or not, include those on the perfect crystal, and the semilocal search for the defect's structures."]}}